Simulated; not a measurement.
{"formula": "BaTiF6", "space_group": "R-3m", "property": "point defect", "of": {"defect": "S on F's site"}, "method": {"name": "r²SCAN supercell at one k-point, searched from several starting structures in PBEsol, corrected for its size, and set against HSE06's band edges", "program": "VASP 6.6.1, with our DFT code for the band edges and the permittivity, and pydefect 0.10.1 for the correction", "known_error": "Twenty-four acceptors' levels were 0.26 eV from measured ones on average, and mostly too deep; formation energies were 0.5 eV off for Schottky and Frenkel pairs, nearly all in halides, and a like calculation of neutral oxygen vacancies was 0.8 eV off."}, "notes": ["Charges from +3 to −1 were calculated, in a supercell of 64 atoms whose images lie 9.8 Å apart. There, at one mean-value k-point, away from Γ, VASP relaxed 16 defect structures with PBEsol, and then, with r²SCAN, the best at each charge that the defect held. A relaxation stops, often at its first step in the second functional, once it is predicted to gain under 4 meV more in the first or 8 meV in the second, and that gain is counted. One that runs out of steps may have up to 50 meV left. The size correction (after Kumagai and Oba) uses a static permittivity of 9.7 to 12.2 by axis.", "The remaining notes are on the crystal's structure and ground state.", "The gap of a halide in r²SCAN is typically 25 to 35% too narrow, by our tests."], "caution": "Some of these results are doubtful; see the notes after them.", "structure": {"cell": {"a": 7.408, "c": 7.224}, "sites": [["Ba", "3a", 0, 0, 0], ["Ti", "3b", 0, 0, 0.5], ["F", "18h", 0.1163, 0.8837, 0.6562]], "relaxed_in": "r²SCAN", "starting_structure": "a calculated one from the Materials Project"}, "values": {"stable_charges": null, "transition_levels": null, "formation_energy_with_fermi_level_at_valence_band_top_eV": null, "formation_energy_with_fermi_level_in_mid_gap_eV": null}, "ground_state": {"method": "r²SCAN", "program": "our DFT code", "energy_above_hull_meV_per_atom": 0, "magnetic_order": "none"}, "notes_on_the_results": {"notes": ["The band edges are HSE06's, by our DFT code, 6.7 eV apart. Aligned by the mean electrostatic potential, HSE06's valence-band top lies 1.05 eV below r²SCAN's, and its conduction-band bottom 0.65 eV above r²SCAN's, whose gap is 5.01 eV with the supercell's settings. Unless it is said below, a deep level stays put while those edges move, so its depth changes by that edge's shift.", "The defect's levels aren't settled, since at a charge of +2 the whole cell rearranged. Started from the same rearrangement, the perfect supercell gains nothing that matters in PBEsol, so the rearrangement is the defect's own, and reaches too far for this cell.", "The study goes on without counting those runs of the defect, so none of the numbers below is settled. That leaves no calculated state at a charge of +2, though one there may be stable. It may lie far lower, so any formation energy below may be far too high, and any charge beyond those that were calculated is a guess. As the Fermi level rises through the gap, the defect's charge goes from +3 to +1, then 0, then −1. (+3/+1) isn't settled: at a charge of +2, a state that holds its electron may be missing. Whatever that state's energy, the charges +3 and +1 cross 2.66 eV above the valence-band top and 4.05 eV below the conduction-band bottom. The charge of +1 may not be stable at all, since the state at a charge of +2 may lie lower. (+1/0) lies 3.66 eV above the valence-band top and 3.06 eV below the conduction-band bottom. (0/−1) lies 4.66 eV above the valence-band top and 2.06 eV below the conduction-band bottom. A missing state could only deepen the acceptor level.", "At a charge of −1, it has 1 Ti at 2.15 Å and 2 Ba at 2.95 to 3.06 Å, where F had 1 Ti at 1.87 Å and 2 Ba at 2.79 to 2.90 Å, and lies 0.5 Å off the site. At a charge of 0, with one unpaired electron and 80% of the atoms' spin on one S, it has 1 Ti at 2.31 Å, 2 F at 2.73 Å and 2 Ba at 2.98 to 3.08 Å, where F had 1 Ti at 1.87 Å, 2 Ba at 2.79 to 2.90 Å and 2 F at 2.79 Å, and lies 0.3 Å off the site. At a charge of +1, it has 1 F at 1.75 Å, where F had 1 Ti at 1.87 Å (of which 1 Ti is now 2.41 Å away), and lies 0.7 Å off the site, and one F atom has moved 0.8 Å towards the defect's site. At a charge of +3, it has 2 F at 1.66 Å, where F had 1 Ti at 1.87 Å (of which 1 Ti is now 2.74 Å away), and lies 1.2 Å off the site, and 2 F atoms have moved 1.3 to 1.4 Å towards the defect's site.", "Formation energy, not settled: 2.04 eV with the Fermi level in mid-gap (−6.64 eV at the valence-band top and 0.29 eV at the conduction-band bottom), under the conditions of growth that favour the defect most, with chemical potentials, counted from the elements at 0 K, of 0.00 eV for S and −3.67 eV for F, in equilibrium with elemental S and solid BaTiS₃ from Alexandria. Where the energy is below zero, the defect would form until it had moved the Fermi level.", "At a charge of −1 the defect can capture a hole from the valence-band top, which frees 4.66 eV. Its luminescence isn't settled, since its levels aren't, so these numbers are only for information. The atoms then move, by 3.7 amu^½ Å in mass-weighted distance, and give 1.37 eV to phonons, so the emission peaks at 3.29 eV. Of that relaxation, 0.59 eV is the correction for the cell's size, mostly for the ions' polarisation beyond it. The motion and its forces are only those within the cell. By the forces that set off that motion, the phonons' mean energy is 56 meV, and so the Huang–Rhys factor is 25. That makes the band 0.65 eV wide at half its height in the cold, and 0.73 eV at 300 K. The two states' parabolas cross 2.0 eV up, which is the classical barrier to capture without light. Any error in HSE06's gap passes into these energies.", "At a charge of +3 and +2 at least one starting structure didn't settle, or rearranged the whole cell, and is left out.", "These further numbers aren't settled. A state at a charge of +2 isn't counted, since the whole cell rearranged. If it is counted, then by r²SCAN's own states, at +3, +2, +1, 0 and −1, the metastable (+3/+2) lies 2.71 eV above the valence-band top, and the uncounted state at a charge of +2 misses being stable by 0.05 eV.", "No charge more positive than +3 was calculated, though it may reach one, so a level may be missing, and the formation energy too high. Only the nearest neighbours are listed, so longer bonds may be left out."]}, "run_times": {"this_property": ["Our DFT code, r²SCAN single point (8 atoms, 100 k-points): 6 s on 4 vCPUs (AMD EPYC).", "Our DFT code, HSE06 single point with band energies (8 atoms, 54 k-points, bands at 1 k-point): 15 s on 16 vCPUs (AMD EPYC).", "Our DFT code, r²SCAN single point with band energies (8 atoms, 160 k-points, bands at 4 k-points): 6 s on 4 vCPUs (AMD EPYC).", "Our DFT code, r²SCAN DFPT Γ-point phonons, permittivity and Born charges with their ground state (8 atoms, 100 k-points, further k-points of its own for the field's response): 16 s on 16 vCPUs (AMD EPYC).", "pydefect, finite-size charge corrections, 18 runs: 2 to 3 s each on 4 vCPUs, summing to 40 s.", "Its runs, timed or not, include those on the perfect crystal, and any on an element, but not those behind its hull of competing phases."]}}